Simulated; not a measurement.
{"formula": "Ca3CuSi3", "space_group": "C2/m", "property": "relaxed structure and formation energy", "method": {"name": "r²SCAN", "program": "dft", "known_error": "On alloys and other crystals with few anions or none in our tests, it missed measured formation enthalpies by 0.05 eV per atom and volumes by 1.5% on average. Its competing phases and elements may have used one too. Put on one zero, their energies agreed within 0.13 meV per atom in nine of ten, but about one magnetic run in fifty ended in another state."}, "notes": ["A learned potential took the relaxation's first steps, and DFT finished it. No distortion of lower symmetry was looked for, except any that an order of spins or orbitals brings, so the crystal may be unstable against one.", "The hull is built from a list of measured and predicted phases of these elements, in the same method. Most of those were relaxed by a learned potential and then loosely by DFT, which in a few left the potential's cell as it was.", "In our tests the cohesive energies of 22 transition metals missed by 0.4 eV per atom on average, and a compound carries its elements' errors in proportion.", "The states at the Fermi level are averaged over about 0.1 eV.", "A label such as Ca1 counts that element's sites, in the structure's order.", "The formation energy is relative to fcc Ca, fcc Cu and diamond Si.", "Our list of phases has no other structure of this formula, so none was compared."], "values": {"formation_energy_eV_per_atom": -0.538, "energy_above_hull_meV_per_atom": 5, "cohesive_energy_eV_per_atom": 3.99, "band_gap_eV": 0.0, "states_at_fermi_level_per_eV_per_atom": 0.23, "unenhanced_sommerfeld_coefficient_mJ_per_K2_per_mol_of_atoms": 0.55, "density_g_per_cm3": 2.98, "volume_Å3_per_atom": 21.37, "magnetic_order": "none", "dimensions_of_bonding": 3, "is_polar": false, "nearest_neighbours_Å": {"Si–Si": 2.42, "Cu–Si": 2.51, "Ca–Si": 3.0}, "neighbours": {"Ca1": "7 Si at 3.00 to 3.24 Å, 4 Cu (1 at 3.03, 2 at 3.05 and 1 at 3.12 Å) and 4 Ca (1 at 3.57, 1 at 3.73 and 2 at 3.74 Å)", "Ca2": "7 Si (4 at 3.07, 2 at 3.08 and 1 at 3.09 Å) and 6 Ca at 3.52 to 3.79 Å", "Ca3": "6 Si at 3.00 to 3.12 Å, 2 Cu at 3.20 Å and 6 Ca at 3.52 to 3.75 Å", "Cu": "4 Si (1 at 2.51, 2 at 2.52 and 1 at 2.80 Å) and 6 Ca at 3.03 to 3.20 Å", "Si1": "1 Si at 2.46 Å, 3 Cu (2 at 2.52 and 1 at 2.80 Å) and 6 Ca (3 at 3.00, 1 at 3.22 and 2 at 3.24 Å)", "Si2": "2 Si at 2.42 and 2.43 Å (112° apart) and 7 Ca (4 at 3.07, 2 at 3.08 and 1 at 3.09 Å)", "Si3": "1 Si at 2.43 Å, 1 Cu at 2.51 Å (Si–Si–Cu 116°) and 7 Ca (2 at 3.04, 4 at 3.07 and 1 at 3.12 Å)"}, "shortest_distances_of_other_pairs_Å": {"Cu–Cu": 3.64}, "lowest_mixture_of_other_formulas": [{"formula": "Ca2CuSi3", "space_group": "Fmmm", "share_of_atoms": 0.536, "formation_energy_eV_per_atom": -0.568, "structure_is_by_analogy": true}, {"formula": "Ca5Si3", "space_group": "I4/mcm", "share_of_atoms": 0.357, "formation_energy_eV_per_atom": -0.564, "structure_is_from": "the Materials Project"}, {"formula": "CaCu2Si", "space_group": "P6_3/mmc", "share_of_atoms": 0.107, "formation_energy_eV_per_atom": -0.344, "structure_is_from": "Alexandria"}], "energy_above_that_mixture_meV_per_atom": 5}, "structure": {"cell": {"a": 10.476, "b": 4.376, "c": 14.028, "beta": 111.49}, "sites": [["Ca", "4i", 0.0448, 0, 0.3832], ["Ca", "4i", 0.1007, 0, 0.9212], ["Ca", "4i", 0.2523, 0, 0.2299], ["Cu", "4i", 0.246, 0, 0.6027], ["Si", "4i", 0.3742, 0, 0.4594], ["Si", "4i", 0.3967, 0, 0.9238], ["Si", "4i", 0.4486, 0, 0.7684]], "relaxed_in": "r²SCAN", "before_relaxation": {"source": "a calculated one from the Alexandria database", "space_group": "C2/m", "cell": {"a": 10.517, "b": 4.386, "c": 14.04, "beta": 111.34}, "sites": [["Ca", "4i", 0.0423, 0, 0.3825], ["Ca", "4i", 0.1014, 0, 0.9214], ["Ca", "4i", 0.2515, 0, 0.2295], ["Cu", "4i", 0.2475, 0, 0.6018], ["Si", "4i", 0.3739, 0, 0.4598], ["Si", "4i", 0.3966, 0, 0.9239], ["Si", "4i", 0.4498, 0, 0.7683]]}}, "notes_on_the_results": {"notes": ["No moments survive from a start with parallel spins.", "Its electrons could fill whole bands, but these overlap the next by at least 1.43 eV."]}, "run_times": {"relaxation_and_ground_state": ["The learned potential PET-MAD, first guess at the structure, which DFT may not use (14 atoms): 14 s on 4 vCPUs (AMD EPYC).", "r²SCAN single point, 2 runs (14 atoms): 17 s (36 k-points, spin-polarised) and 17 s (120 k-points, light settings) on 4 vCPUs (AMD EPYC).", "r²SCAN single point, 2 runs (14 atoms): 16 s (120 k-points, spin-polarised, light settings) and 17 s (288 k-points) on 16 vCPUs (AMD EPYC).", "r²SCAN relaxation (14 atoms, 144 k-points, 7 steps): 22 s on 16 vCPUs (AMD EPYC).", "r²SCAN single point with band energies (14 atoms, 144 k-points, bands at 236 k-points): 32 s on 16 vCPUs (AMD EPYC).", "Together these used 26 vCPU-minutes."]}}